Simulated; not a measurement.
{"formula": "Ca8MgRh2", "space_group": "C2/m", "property": "Bader charges", "method": {"name": "r²SCAN, with Bader's analysis of the density", "program": "our DFT code", "known_error": "In our tests on over 100 crystals, our DFT code's and VASP's mean charges of an element differed by 0.01 e in the median, and by about 0.3 e at most, in perchlorates, where our DFT code's match a calculation with all the electrons."}, "notes": ["Sites are numbered by element in the order of the structure's list, and are given only where an element's atoms differ by 0.05 e or more.", "A Bader charge is not an oxidation state: in a salt it's usually smaller, and in an alloy it also counts how the atoms share the space.", "Our own script averages the atoms' charges, and gives any maximum of the density on a bond between two like atoms of a non-metal or metalloid to those atoms.", "Electrons between the atoms, as in an electride, count as an atom's unless the density has a maximum there."], "structure": {"cell": {"a": 9.126, "b": 13.517, "c": 5.765, "beta": 102.1}, "sites": [["Ca", "4g", 0, 0.2542, 0], ["Ca", "4i", 0.3903, 0, 0.2172], ["Ca", "8j", 0.1958, 0.1371, 0.579], ["Mg", "2a", 0, 0, 0], ["Rh", "4h", 0, 0.3164, 0.5]], "relaxed_in": "r²SCAN", "starting_structure": "a calculated one from the Alexandria database"}, "values": {"mean_charges_e": {"Ca": 1.1, "Mg": -2.19, "Rh": -3.29}, "charges_of_unlike_sites_e": {"Ca1": 1.14, "Ca2": 1.04, "Ca3": 1.11}, "mean_basin_volumes_Å3": {"Ca": 20.2, "Mg": 68.5, "Rh": 58.7}}, "ground_state": {"method": "r²SCAN", "program": "our DFT code", "energy_above_hull_meV_per_atom": 48, "magnetic_order": "none"}, "run_times": {"this_property": ["Our DFT code, r²SCAN single point with Bader charges (11 atoms, 288 k-points): 17 s on 16 vCPUs (AMD EPYC)."]}}